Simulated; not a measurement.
{"material": "amorphous Ge₃₅Se₃₆Te₂₉", "nominal_atomic_percent": {"Ge": 35.0, "Se": 36.0, "Te": 29.0}, "how_its_cells_were_made": "A learned potential (a NEP) cooled 6 melts of about 100 atoms (starting temperature 1200 K) at 0.7 K/ps, under 0.3 GPa, and another, PET-MAD, annealed them. VASP, in r²SCAN+rVV10 without spin, then relaxed each glass's atoms and volume at 0 K. The melts were cooled under a load, which was chosen to bring six trial glasses near their measured densities. So fast a quench leaves more disorder than a real glass has, and the composition may really crystallise or unmix.", "cells": 6, "density": {"method": "The volume that VASP's r²SCAN+rVV10 gave after the learned potential's quench.", "known_error": "It was about 4% under the measured density in 32 chalcogenide glasses and films.", "g_per_cm3": 4.84}, "thermal_conductivity": {"method": "Calculated by the harmonic theory of Allen and Feldman, in r²SCAN+rVV10 without spin, by our plane-wave PAW DFT code. That relaxed each cell's atoms again at its volume, to 0.003 eV/Å, and found its force constants by perturbation theory, at 300 eV and Γ. They were interpolated to 4×4×4 wavevectors, with the long-ranged forces of the Born charges. Those forces are left out in cells 2 and 6, where the filled and empty levels at that k-point, which may be a defect's, lie within 0.5 eV, and the levels there are smeared by 0.05 eV. A mode's diffusivity sums its couplings to the others by the heat flux, and we gave that sum's delta function a Gaussian's standard deviation of 0.35 to 0.36 meV, which is four spacings of the lower half of the modes. The modes have Bose–Einstein statistics, and the structure is frozen at every temperature. Anharmonicity, the long free paths of sound waves, any electrons' heat and a film's interfaces are left out.", "known_error": "It usually reads low, and it failed its check on changes. For about 35 chalcogenide glasses and films at room temperature, it gave a median of about 0.75 of the measured value, and 0.6 to 1.15 for eight in ten. Most bulk selenides read about 0.7, as did Ge₂Sb₂Te₅, the best-measured film, while one laboratory's films and two Te-rich glasses mostly read high. It followed the changes among bulk Ge–Ga–Se glasses, but among like tellurides it did worse than assuming none. Other temperatures are unchecked, and many such glasses soften or crystallise below 600 K.", "numerical_tests": "In tests on about ten chalcogenide cells, another k-point moved the value at 300 K by up to 4%, and the recommended 500 eV by about 1% at most. Leaving out the Born charges' forces lowered it by 2 to 6%. VASP's force constants, with our own sum, gave 7% more in one cell. Twice the atoms moved GeSe₂'s by −1 ± 3%.", "at_300_k_w_per_m_k": 0.143, "its_standard_error_over_the_cells": 0.002, "by_cell_at_300_k_w_per_m_k": {"1": 0.135, "2": 0.137, "3": 0.149, "4": 0.142, "5": 0.144, "6": 0.148}, "thermal_diffusivity_at_300_k_mm2_per_s": 0.112, "by_temperature_w_per_m_k": {"100 K": 0.131, "150 K": 0.138, "200 K": 0.14, "250 K": 0.142, "300 K": 0.143, "400 K": 0.143, "500 K": 0.144, "600 K": 0.144}}, "minimum_thermal_conductivity": {"method": "Cahill and Pohl's formula, for comparison, with the speeds of sound from Voigt's averages of VASP's r²SCAN+rVV10 elastic constants. For those a learned potential proposed how the ions follow a strain.", "known_error": "It reads high. For about 35 chalcogenides, the value at 300 K was a median 1.3 times the measured one, and 1.1 to 2.1 for eight in ten. Such cells' Young's moduli average about 14% under the measured ones, so the speeds are probably a little low.", "longitudinal_and_transverse_speeds_km_per_s": [2.33, 1.27], "at_300_k_w_per_m_k": 0.27, "at_high_temperature_w_per_m_k": 0.27}, "thermodynamics": {"method": "Our harmonic sums over the same r²SCAN+rVV10 modes of our DFT code, at constant volume.", "known_error": "They weren't checked against measurements. They leave out anharmonicity, expansion, the glass transition and the configurational entropy.", "heat_capacity_j_per_g_k": {"100 K": 0.198, "150 K": 0.232, "200 K": 0.249, "250 K": 0.257, "300 K": 0.262, "400 K": 0.267, "500 K": 0.27, "600 K": 0.271}, "vibrational_entropy_at_300_k_j_per_k_and_mole_of_atoms": 42.7, "zero_point_energy_mev_per_atom": 24.9}, "vibrations": {"method": "Our sums over the same harmonic r²SCAN+rVV10 modes and Allen–Feldman diffusivities of our DFT code, with the cells pooled. A participation ratio is 1 where all atoms share a mode's energy equally.", "known_error": "They weren't checked against measurements. In four cells of various glasses, VASP's wavenumbers agreed within about 5 cm⁻¹ (root mean square). So small a cell describes the lowest band poorly, and overstates a localised mode's participation ratio.", "columns": ["per cent of the modes", "their mean diffusivity in mm²/s", "per cent of the conductivity at 300 K", "their mean participation ratio at Γ", "per cent of the infrared intensity at Γ, by the Born charges of cells 1, 3, 4 and 5"], "by_wavenumber_per_cm": {"0 to 20": [2.3, 0.493, 10.7, 0.3, 0.8], "20 to 40": [8.7, 0.296, 24.0, 0.43, 1.7], "40 to 60": [11.9, 0.213, 23.6, 0.44, 3.0], "60 to 80": [13.1, 0.155, 18.7, 0.46, 4.0], "80 to 100": [11.2, 0.103, 10.6, 0.42, 6.5], "100 to 120": [6.7, 0.069, 4.2, 0.32, 4.9], "120 to 140": [4.6, 0.036, 1.5, 0.2, 4.8], "140 to 160": [4.5, 0.022, 0.9, 0.14, 4.7], "160 to 180": [5.9, 0.02, 1.1, 0.13, 7.1], "180 to 200": [4.3, 0.017, 0.6, 0.11, 5.4], "200 to 220": [5.1, 0.017, 0.7, 0.1, 10.4], "220 to 240": [5.6, 0.023, 1.1, 0.12, 13.8], "240 to 260": [5.8, 0.023, 1.1, 0.13, 14.7], "260 to 280": [4.7, 0.018, 0.7, 0.11, 8.9], "280 to 300": [4.2, 0.013, 0.4, 0.09, 6.5], "300 to 320": [1.3, 0.007, 0.1, 0.05, 2.7], "320 to 340": [0.1, 0.007, 0.0, 0.03, 0.3]}}, "dielectric_response": {"method": "Perturbation theory in r²SCAN+rVV10 by our DFT code, on one shifted k-point, with the ions' part from the harmonic modes at Γ. One soft mode can dominate that part in a cell, so these are medians over cells 1, 3, 4 and 5.", "known_error": "These weren't checked against measurements, and defect levels in a quenched cell's gap can inflate them. In 99 chalcogenide cells the electronic constant was a median 6% above that of a method in VASP, and the static one 9%. In cells 1, 3 and 5, the program warned that the k-points may be too few for this response.", "electronic_dielectric_constant": 10.5, "static_dielectric_constant": 20.0, "mean_born_charges_e": {"Ge": 2.28, "Se": -1.57, "Te": -0.79}}, "run_times": ["r²SCAN+rVV10 relaxation, perturbation theory with a field and Allen–Feldman sums in our DFT code, 4 runs (100 atoms): 1,048 to 1,160 s each on 16 vCPUs (AMD EPYC).", "r²SCAN+rVV10 relaxation, perturbation theory and Allen–Feldman sums in our DFT code, 2 runs (100 atoms): 711 to 946 s each on 16 vCPUs (AMD EPYC)."]}